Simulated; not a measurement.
{"formula": "MnFeSi", "space_group": "P-62m", "property": "electric field gradients and quadrupole couplings", "method": {"name": "r²SCAN", "program": "dft", "known_error": "In our tests on 74 crystals, none a known magnet or with a U, 83 quadrupole couplings lay typically 10% from the measured ones, but small ones can be far off, and in four salts with nearly degenerate d orbitals Fe's Mössbauer splittings were mostly 1.6 to 3 times too large."}, "notes": ["The gradients are for atoms at rest. Vzz is the tensor's principal value of largest size. A coupling is the size of eQVzz/h, for the isotope's tabulated quadrupole moment Q (Stone, IAEA, INDC(NDS)-0833, 2021). A site's number counts its element's sites in the structure's order.", "The gradients are those of the magnetic state, whose order, uneven filling of the orbitals or slight distortion can give a site a gradient or an asymmetry that the structure's symmetry forbids. Where it makes a site's atoms differ, the largest is given. An NQR line leaves out the hyperfine field of that order, which would split it.", "The remaining notes are on the crystal's structure and ground state.", "r²SCAN puts the magnetic metals Cr, Fe and Co too low in energy beside many of their compounds, so one that has been made can seem unstable, most of all where that element is among its competing phases.", "r²SCAN can give a metal moments that are too large, or that the real one lacks, and can choose the wrong order.", "r²SCAN's large moments on Mn made several metals' volumes over 5% too large in our tests."], "caution": "Some of these results are doubtful; see the notes after them.", "values": {"sites": {"Mn": {"Vzz_1e21_V_per_m2": 3.15, "asymmetry": 0.52, "Vzz_axis": "at right angles to c", "isotope": "55Mn", "quadrupole_coupling_size_MHz": 25.1, "highest_NQR_line_MHz": 7.19}, "Fe": {"Vzz_1e21_V_per_m2": 1.85, "asymmetry": 0.64}, "Si1": {"Vzz_1e21_V_per_m2": 0.74, "asymmetry": 0.0}, "Si2": {"Vzz_1e21_V_per_m2": 4.31, "asymmetry": 0.0}}}, "structure": {"cell": {"a": 6.389, "c": 3.075}, "sites": [["Mn", "3f", 0.3907, 0, 0], ["Fe", "3g", 0.7318, 0, 0.5], ["Si", "1a", 0, 0, 0], ["Si", "2d", "1/3", "2/3", 0.5]], "relaxed_in": "r²SCAN", "starting_structure": "a calculated one from the Open Quantum Materials Database"}, "ground_state": {"method": "r²SCAN", "program": "dft", "energy_above_hull_meV_per_atom": 12, "magnetic_order": "ferromagnetic"}, "notes_on_the_results": {"notes": ["By Löwdin's projections, Mn's d orbitals hold 5.80 electrons, and dxy + dx²−y² − (dxz + dyz)/2 − dz² is +0.08, with z along the axis of Vzz. These counts move charge from anions to cations, so they compare only between sites with like neighbours, and to about 0.03 electron. A positive imbalance makes Vzz more positive, but uneven p orbitals, which aren't counted, often outweigh it.", "At Fe, Si1 and Si2, a coarser mesh of k-points may change the gradient by up to a quarter, or by 0.04 × 10²¹ V/m² where it is small.", "The remaining notes are on the crystal's structure and ground state.", "The crystal lies 12 meV per atom above another structure of this formula, one built by analogy with a form of MnNiSi, in space group Pnma."]}, "run_times": {"this_property": ["r²SCAN single point with electric field gradients, 2 runs (9 atoms, spin-polarised): 49 s (2,100 k-points) and 90 s (4,563 k-points) on 16 vCPUs (AMD EPYC).", "r²SCAN single point (9 atoms, 1,024 k-points, spin-polarised): 2.0 min on 4 vCPUs (AMD EPYC).", "Together these used 45 vCPU-minutes."]}}